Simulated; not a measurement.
{"formula": "TiFe5Al4", "space_group": "P4/mmm", "property": "magnetocrystalline anisotropy and orbital moments", "method": {"name": "r²SCAN with spin–orbit coupling, in the projected form, by second variation, summed by tetrahedra", "program": "dft", "known_error": "On 20 ferromagnetic metals in our tests, given their measured structures and orders, it had the measured easy direction for 16 and the anisotropy constant within a factor of two for 10, but another order can reverse its sign. r²SCAN has no unique form for spins that can tilt. On 60 random magnets with small cells, in the DFT code but with smearing, older PAW data and coarser k-meshes, the spin–orbit part in its multicollinear form, which we trust less, differed from the projected form's by a median of 21%, and had the other sign for 6. In the projected form, second variation came within 10% of self-consistent runs for 56 of the 58 of those that had both."}, "notes": ["The anisotropy is for 0 K, and includes the dipolar energy. We haven't tested the orbital moments against measurements.", "The remaining notes are on the crystal's structure and ground state.", "r²SCAN puts the magnetic metals Cr, Fe and Co too low in energy beside many of their compounds, so one that has been made can seem unstable, most of all where that element is among its competing phases.", "r²SCAN can give a metal moments that are too large, or that the real one lacks, and can choose the wrong order."], "caution": "The crystal's structure or ground state is in some doubt; see the notes after the results.", "values": {"anisotropy_constant_MJ_per_m3": 0.84, "anisotropy_energy_meV_per_magnetic_atom": 0.22, "easy_axis": "a", "direction_is_clear_of_the_k_point_error": true, "orbital_moments_μB": {"spins along a": {"Fe1": 0.06, "Fe2": 0.013, "Fe3": 0.064}, "spins along c": {"Fe1": 0.055, "Fe2": 0.006, "Fe3": 0.058}}}, "structure": {"cell": {"a": 2.899, "c": 14.737}, "sites": [["Ti", "1a", 0, 0, 0], ["Fe", "1d", 0.5, 0.5, 0.5], ["Fe", "2h", 0.5, 0.5, 0.0987], ["Fe", "2h", 0.5, 0.5, 0.2971], ["Al", "2g", 0, 0, 0.1918], ["Al", "2g", 0, 0, 0.3988]], "relaxed_in": "r²SCAN", "starting_structure": "a calculated one from the Alexandria database"}, "ground_state": {"method": "r²SCAN", "program": "dft", "energy_above_hull_meV_per_atom": 91, "magnetic_order": "antiferromagnetic"}, "notes_on_the_results": {"notes": ["In the calculated order, spins are opposed in half of the Fe1–Fe1 pairs at 2.90 Å and in half of the Fe3–Fe3 pairs at 2.90 Å. An element's sites are numbered as they come in the structure. The real crystal's pattern can be another.", "Spin–orbit coupling is added to the collinear state by second variation. In r²SCAN the spin moments within atomic spheres are Fe1 ±2.20, Fe2 ±0.46, Fe3 ±2.31 μB. The magnetic atoms are taken to be those of Fe1 and Fe3.", "The easiest direction is a. Spins along c cost 0.215 meV per magnetic atom more, and along b, the hardest, 0.220. The barrier between the first two is K = 0.84 MJ/m³, to within about 0.01 from the k-points and how they are summed. The order has less symmetry than the crystal, and this is for the domain whose spins are reversed by the shortest step along b and kept by that along a.", "In meV per magnetic atom, the energy along c less that along a is made of +0.173 from spin–orbit coupling in second variation with smearing, +0.007 from removing the smearing and +0.036 from the dipolar fields between the atoms (without a sample's shape). Half the change in each element's spin–orbit energy is Ti +0.000, Fe +0.166, Al +0.003. That splits what two elements cause together equally between them, and would add up to the first part if second order were exact.", "Orbital moments are means over a site's atoms, projected on orthogonalised (Löwdin) atomic orbitals, in second variation, and positive where parallel to the atom's spin.", "The dipolar part is summed over the spin density of the run without spin–orbit coupling. It leaves out each atom's field on itself, taking an atom to be all the points that lie nearest to it. With touching spheres as the atoms, it would be +0.032 meV per magnetic atom, in place of +0.036.", "In its projected form, r²SCAN sees the spin density only along the direction that is being tested, so a tilt of the spins away from that direction has no exchange field.", "The finest k-mesh has 1,600 points. The directions' energies are summed on it by tetrahedra, which have no smearing but converge more slowly with the k-mesh. The density, the spin and orbital moments and the elements' shares have a Gaussian smearing of 0.1 eV. The PAW data and the cutoff, of 561 eV, are the defaults of the DFT code.", "The remaining notes are on the crystal's structure and ground state.", "In its magnetic order, a distortion strains the crystal by up to 1.7%, which is averaged out in the structure that is given."]}, "run_times": {"this_property": ["r²SCAN single point (20 atoms, 200 k-points, spin-polarised): 61 s on 8 vCPUs (Intel Xeon).", "NumPy and SciPy, dipolar sum over the spin density: 11 s on 8 vCPUs (Intel Xeon).", "r²SCAN single point with force-theorem magnetic anisotropy, continued from the converged state (20 atoms, 200 k-points, 1,600-point k-mesh for the non-self-consistent bands, spin-polarised): 8.1 min on 8 vCPUs (Intel Xeon).", "Together these used 74 vCPU-minutes."]}}